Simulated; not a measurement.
{"formula": "Cd4ZnS5", "space_group": "R3m", "property": "self-trapping of a carrier as a small polaron", "of": {"carrier": "electron"}, "method": {"name": "r²SCAN supercell at one k-point, searched from several distortions in PBEsol, with the carrier's self-interaction avoided by taking its energy from an orbital of the distorted, neutral cell and its forces from a run with a twentieth of it, and corrected for the cell's size", "program": "VASP 6.6.1, with our DFT code for the permittivities, and pydefect 0.10.1 for the correction", "known_error": "In 34 cases in oxides and halides, of which only three were free holes, it agreed with measurement on whether a carrier traps itself."}, "notes": ["A starting distortion around a single atom was calculated for Cd and Zn, and for no other element. A lower state may have been missed, since the starting structures covered three of the four sites of Cd.", "Only a few of the crystal's bonds and sites were distorted, so a trap elsewhere isn't ruled out.", "The remaining notes are on the crystal's structure and ground state.", "The gap in r²SCAN is typically 20 to 30% too narrow, by our tests."], "values": {"trapping_energy_eV": 0.0}, "structure": {"cell": {"a": 4.078, "c": 50.371}, "sites": [["Cd", "3a", 0, 0, 0], ["Cd", "3a", 0, 0, 0.1963], ["Cd", "3a", 0, 0, 0.4019], ["Cd", "3a", 0, 0, 0.5981], ["Zn", "3a", 0, 0, 0.7988], ["S", "3a", 0, 0, 0.0503], ["S", "3a", 0, 0, 0.2465], ["S", "3a", 0, 0, 0.4524], ["S", "3a", 0, 0, 0.6484], ["S", "3a", 0, 0, 0.8449]], "relaxed_in": "r²SCAN", "starting_structure": "a calculated one from the Alexandria database"}, "ground_state": {"method": "r²SCAN", "program": "our DFT code", "energy_above_hull_meV_per_atom": 24, "magnetic_order": "none"}, "notes_on_the_results": {"notes": ["The supercell has 70 atoms, and its images lie 10.8 Å apart. In that cell, at one mean-value k-point, away from Γ, VASP relaxed five starting distortions with PBEsol, in which none bound the electron, and then the likeliest of them with r²SCAN. In r²SCAN, at that k-point, the undistorted cell's lowest empty orbital is 57% on S and 41% on Cd, counting only what lies within spheres about the atoms, which would miss much of it if it is s-like.", "No self-trapped electron was found. Held on a single Zn (one with 4 S neighbours), it costs 1.24 eV more than a free electron at the conduction-band bottom, and is on the verge of spreading out. So the trapping energy is given as 0. A large polaron, wider than the cell, isn't ruled out."]}, "run_times": {"this_property": ["Our DFT code, r²SCAN single point (10 atoms, 49 k-points): 5 s on 4 vCPUs (AMD EPYC 9R45).", "Our DFT code, r²SCAN DFPT Γ-point phonons, permittivity and Born charges with their ground state (10 atoms, 100 k-points, further k-points of its own for the field's response): 55 s on 16 vCPUs (AMD EPYC).", "pydefect, finite-size charge corrections: 4 s on 4 vCPUs (Intel Xeon)."]}}